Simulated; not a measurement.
{"property": "hyperfine couplings of a paramagnetic defect, as ESR and ENDOR would see them", "host": "Hf₀.₅Zr₀.₅O₂ in hafnia's polar orthorhombic form, with Hf and Zr in alternate (001) planes", "formula": "HfZrO4", "defect": "Al on a site of Hf next to an interstitial H", "symbol": "Al_Hf–H_i", "charge": 1, "spin_S": "1/2", "method": "Every coupling is calculated by DFT, and not measured, in the plane-wave PAW program VASP 6.6.1 (a patched build), with the tensors as in Szász, Hornos, Marsman and Gali (Phys. Rev. B 88, 075202). Each is under its method's name: the screened hybrid HSE06; DD-PBE0, an unscreened hybrid with a share of 1/ε∞ = 0.205 of exact exchange (with ε∞ from r²SCAN in our DFT code); the meta-GGA r²SCAN; or the GGA PBEsol. With less exact exchange a trapped carrier tends to spread further. The cell has 144 sites, on r²SCAN's lattice from our DFT code, with the Γ point alone, a cutoff of 400 eV and the PAW files Al_GW, H, Hf_sv, O and Zr_sv_GW. The starting structure and the spin came from an earlier search over sites, shapes and spins, in r²SCAN and HSE06 in our DFT code. HSE06 relaxed it at that spin, aiming at forces under 0.05 eV/Å. Each method was then made self-consistent at that one structure and spin, from HSE06's orbitals. The contact term includes VASP's perturbative term for the core's polarisation at O, which VASP finds with a GGA's potential in every method. It leaves out the frozen core's polarisation at Al, Hf and Zr. No quadrupole coupling is given for Hf, as the field gradient there depends too much on the PAW file or on spin–orbit coupling. The calculation is scalar-relativistic, with no spin–orbit coupling, and so has no g shift and no orbital term. It has no vibrations either. Nuclear spins, moments and abundances are from EasySpin's table, after Stone (IAEA INDC(NDS)-0658 and 0650).", "lab_check": "For nuclei other than transition-metal guests' own, the method passed its check against 73 measured couplings of 45 centres: HSE06's median error in a coupling's size was 7%, with 65 within 30%. DD-PBE0's was 7%, r²SCAN's 10% and PBEsol's 19%. HSE06's median error in 16 measured quadrupole couplings' sizes was 8%, and 58 of 71 centres had the point group of their source's model. Signs weren't checked, and many of the measured values were read from abstracts or from others' tables. Another 8 measured centres have no finished calculation.", "known_error": "In tests in HSE06 on a few centres, the largest coupling of the atom with the most spin changed by up to 7% in a cell twice as large (5 centres, in SiC, AlN, Si₃N₄ and HfO₂), by up to 3% with a higher cutoff and finer grids (9 centres), and by under 1% when relaxed further (10). In the first two of those tests, weaker couplings changed by up to 11% and 6%. All of those were at the Γ point. For five more centres in smaller cells of InGaZnO₄, In₂O₃ and ZnO, three of them at a mean-value point, the higher cutoff and finer grids changed none by over 4%. In narrower gaps the spin reaches further, and the errors are larger: for Se⁺ in Si, in PBEsol, 512 sites on a mesh changed the nearest Si's coupling by about 20%, and a weaker one by over a factor of two. Each PAW file was tested on a few small radicals or free ions, against all-electron X2C in PySCF in the same functional, with the coupling's operator by our own code. Each isotope below has VASP's error in a for the worst test with s-like spin, and for the worst with pure p or d spin, whose a comes from polarisation alone, where there was such a test. Those errors are percentages of the all-electron HSE06 value, and a positive one lies on the side away from zero. With p or d spin, much of r²SCAN's and PBEsol's difference from HSE06 in a is this error in the core's treatment, so b and the atoms' spins compare the functionals more fairly. The field gradients weren't tested in that way. Quadrupole couplings of B, Zn, Ga, Ge and In may be somewhat off. Searching 61 defects again, with three times the random moves, found a lower state at 7 of their 183 stable charges (4%).", "definitions": "Couplings are for H = S·A·I, with the state's whole spin S, and include the sign of the isotope's magnetic moment. The isotropic part a is the contact term. The axial part b is half of the dipolar principal value of largest size, so an axial tensor has a + 2b along its axis and a − b across it. At g = 2, 28.0 MHz splits a line by 1 mT. Vzz is the electric field gradient's principal value of largest size, and η is |Vxx − Vyy|/|Vzz|. In the methods other than HSE06, b and Vzz are from the principal values whose axes lie nearest to HSE06's. An atom's spin is the net spin, in electrons, of all the space that is nearer to it than to any other atom, so a vacancy's is shared among its neighbours. The parts by angular momentum are those within its PAW sphere, which misses much of a diffuse orbital and can take in some of a neighbour's. Places are in Å from the defect's middle. They and the axes are in the Cartesian frame of the primitive cell below. A small v is a vacancy.", "notes": ["The search met a lower state, at this charge or another, in which the host had rearranged further or another defect had formed. That state wasn't taken as a start.", "The quadrupole coupling of Al may be somewhat too small, through its PAW file.", "A small a of Zr is rough, and wasn't used in finding the point group. The couplings were calculated with VASP's fine grid doubled. "], "structure_in_HSE06": {"in_words": "One Al lies 0.44 Å from a 7-fold site of Hf, with 6 O at 1.86 to 2.14 Å and 1 H at 2.13 Å. One H lies between the sites, with 1 O at 0.98 Å. Those two atoms are 2.13 Å apart.", "atoms_as_element_x_y_z_spin": ["Al 0.74 0.32 0.70 -0.01", "H -0.74 -0.32 -0.70 0.00", "O -0.19 -1.05 -0.32 0.06", "O -1.28 1.31 -1.05 0.00", "O 1.05 -0.78 2.17 0.00", "O 1.81 1.52 1.65 0.00", "O -0.75 1.20 1.49 0.00", "O 1.44 1.46 -0.82 0.00", "O 2.27 -0.81 -0.28 0.82", "O -3.00 -0.81 -0.39 0.00", "Zr -2.55 0.25 -2.25 0.00", "O -1.58 -1.45 -2.90 0.00", "Zr 0.19 -2.46 -2.25 0.00", "Hf -2.22 -2.47 0.43 0.00", "O 1.05 -0.77 -2.93 0.01"]}, "spin_on_all_atoms_by_element": {"HSE06": {"Al": -0.01, "H": 0.0, "Hf": -0.02, "O": 1.03, "Zr": -0.01}, "DD-PBE0": {"Al": -0.01, "H": 0.01, "Hf": -0.02, "O": 1.03, "Zr": -0.01}, "r²SCAN": {"Al": -0.01, "H": 0.01, "Hf": -0.02, "O": 1.03, "Zr": -0.01}, "PBEsol": {"Al": 0.0, "H": 0.01, "Hf": -0.01, "O": 1.03, "Zr": -0.01}}, "isotopes": {"²⁷Al": {"I": "5/2", "γ/2π_MHz/T": 11.103, "Q_barn": 0.1466, "natural_abundance_percent": 100.0, "tests_on_radicals": {"with s-like spin": {"all_electron_a_in_HSE06_MHz": 640, "VASP's_error_percent": {"HSE06": -1, "r²SCAN": -5, "PBEsol": 0}}, "with pure p spin": {"all_electron_a_in_HSE06_MHz": -118, "VASP's_error_percent": {"HSE06": 4, "r²SCAN": 11, "PBEsol": -4}}, "VASP's_error_in_b_in_HSE06_percent": 0}}, "¹H": {"I": "1/2", "γ/2π_MHz/T": 42.577, "natural_abundance_percent": 99.9885, "tests_on_radicals": {"with s-like spin": {"all_electron_a_in_HSE06_MHz": 1440, "VASP's_error_percent": {"HSE06": 0, "r²SCAN": 1, "PBEsol": 0}}}}, "¹⁷O": {"I": "5/2", "γ/2π_MHz/T": -5.774, "Q_barn": -0.0256, "natural_abundance_percent": 0.038, "tests_on_radicals": {"with s-like spin": {"all_electron_a_in_HSE06_MHz": -275, "VASP's_error_percent": {"HSE06": 3, "r²SCAN": 15, "PBEsol": 6}}, "with pure p spin": {"all_electron_a_in_HSE06_MHz": -58.8, "VASP's_error_percent": {"HSE06": 5, "r²SCAN": 69, "PBEsol": 19}}, "VASP's_error_in_b_in_HSE06_percent": 2}}, "¹⁷⁷Hf": {"I": "7/2", "γ/2π_MHz/T": 1.728, "Q_barn": 3.37, "natural_abundance_percent": 18.6, "tests_on_radicals": {"with pure d spin": "none", "with s-like spin": {"all_electron_a_in_HSE06_MHz": 511, "VASP's_error_percent": {"HSE06": 10, "r²SCAN": 10, "PBEsol": 12}}, "VASP's_error_in_b_in_HSE06_percent": -7}}, "⁹¹Zr": {"I": "5/2", "γ/2π_MHz/T": -3.975, "Q_barn": -0.176, "natural_abundance_percent": 11.22, "tests_on_radicals": {"with pure d spin": {"all_electron_a_in_HSE06_MHz": 241, "VASP's_error_percent": {"HSE06": 16, "r²SCAN": 58}}, "with s-like spin": {"all_electron_a_in_HSE06_MHz": -255, "VASP's_error_percent": {"HSE06": -12, "r²SCAN": -9, "PBEsol": -10}}, "VASP's_error_in_b_in_HSE06_percent": 0}}}, "about_the_shells": "No symmetry was imposed on the runs. The approximate point group has those of the crystal's operations that keep the nearby atoms within 0.07 Å (0.2 Å in a flexible network, if its bonds match), and the main spins and their couplings within 15%, in HSE06 or on a mesh if one was run. Spins and tensors are averaged over it, since the supercell and its k-point often have less symmetry than the defect. Where they split like nuclei by more than that, the group found is too low. A shell is the nuclei of one element that lie about as far from the defect's middle and whose principal values match within about 5% of the largest, by symmetry or by chance. Its values are their mean, and its place, neighbours and axis are those of one of them. Only the defect's own atoms, those with the most spin and the most strongly coupled are given, and none that lies nearly as close to the defect's image in the next cell. The values are for one frozen structure, whose spin can be gathered on fewer atoms than ESR finds. A real centre that hops or tunnels between like distortions shows their average, and one on another of the host's sites may differ.", "approximate_point_group": "C1", "shells": [{"nucleus": "²⁷Al", "count": 1, "role": "the defect's own", "place_Å": "0.74 0.32 0.70", "from_the_nearest_atom_with_the_most_spin_Å": 2.14, "neighbours": "6 O at 1.86 to 2.14 Å and 1 H at 2.13 Å", "spin_on_each_atom": {"HSE06": -0.005, "DD-PBE0": -0.005, "r²SCAN": -0.005, "PBEsol": -0.003}, "spin_in_its_sphere_in_HSE06": {"s": -0.002, "p": -0.002, "d": -0.001}, "isotropic_a_MHz": {"HSE06": -13.1, "DD-PBE0": -13.1, "r²SCAN": -12.5, "PBEsol": -11.4}, "axial_b_MHz": {"HSE06": 0.97, "DD-PBE0": 0.94, "r²SCAN": 0.81, "PBEsol": 0.65}, "principal_values_in_HSE06_MHz": [-14.1, -13.9, -11.1], "axis_of_b_in_HSE06": "0.78 -0.48 -0.40", "quadrupole_coupling_eQVzz/h_MHz": {"HSE06": 4.5, "DD-PBE0": 4.43, "r²SCAN": 4.1, "PBEsol": 3.87}, "η_in_HSE06": 0.66}, {"nucleus": "¹H", "count": 1, "role": "the defect's own", "place_Å": "-0.74 -0.32 -0.70", "from_the_nearest_atom_with_the_most_spin_Å": 3.08, "neighbours": "1 O at 0.98 Å and 1 Zr at 2.45 Å", "spin_on_each_atom": {"HSE06": 0.004, "DD-PBE0": 0.005, "r²SCAN": 0.005, "PBEsol": 0.006}, "spin_in_its_sphere_in_HSE06": {"p": 0.001}, "isotropic_a_MHz": {"HSE06": 1.17, "DD-PBE0": 1.17, "r²SCAN": 0.2, "PBEsol": 0.15}, "axial_b_MHz": {"HSE06": 4.19, "DD-PBE0": 4.36, "r²SCAN": 4.78, "PBEsol": 5.17}, "principal_values_in_HSE06_MHz": [9.55, -6.12, 0.08], "axis_of_b_in_HSE06": "0.69 -0.64 0.34"}, {"nucleus": "¹⁷O", "count": 1, "role": "the one with the most spin in HSE06", "place_Å": "2.27 -0.81 -0.28", "neighbours": "1 Hf at 2.13 Å, 1 Al at 2.14 Å and 1 Zr at 2.28 Å", "spin_on_each_atom": {"HSE06": 0.817, "DD-PBE0": 0.79, "r²SCAN": 0.724, "PBEsol": 0.57}, "spin_in_its_sphere_in_HSE06": {"s": 0.012, "p": 0.664}, "isotropic_a_MHz": {"HSE06": -48.3, "DD-PBE0": -43.9, "r²SCAN": -90.0, "PBEsol": -24.7}, "core's_part_of_a_in_HSE06_MHz": 105, "axial_b_MHz": {"HSE06": -123, "DD-PBE0": -120, "r²SCAN": -111, "PBEsol": -85.5}, "principal_values_in_HSE06_MHz": [-295, 75.8, 74.4], "axis_of_b_in_HSE06": "0.88 0.39 0.27", "quadrupole_coupling_eQVzz/h_MHz": {"HSE06": -13.6, "DD-PBE0": -13.2, "r²SCAN": -11.8, "PBEsol": -8.5}, "η_in_HSE06": 0.05}, {"nucleus": "¹⁷O", "count": 1, "place_Å": "-0.19 -1.05 -0.32", "from_the_nearest_atom_with_the_most_spin_Å": 2.48, "neighbours": "1 H at 0.98 Å, 1 Al at 1.94 Å, 1 Zr at 2.43 Å and 1 Hf at 2.59 Å", "spin_on_each_atom": {"HSE06": 0.059, "DD-PBE0": 0.064, "r²SCAN": 0.074, "PBEsol": 0.088}, "spin_in_its_sphere_in_HSE06": {"s": 0.003, "p": 0.056}, "isotropic_a_MHz": {"HSE06": -23.1, "DD-PBE0": -22.1, "r²SCAN": -24.6, "PBEsol": -15.7}, "core's_part_of_a_in_HSE06_MHz": 9.13, "axial_b_MHz": {"HSE06": -11.5, "DD-PBE0": -12.3, "r²SCAN": -13.9, "PBEsol": -15.5}, "principal_values_in_HSE06_MHz": [-46.0, -11.8, -11.5], "axis_of_b_in_HSE06": "0.97 0.17 -0.19", "quadrupole_coupling_eQVzz/h_MHz": {"HSE06": -4.8, "DD-PBE0": -4.73, "r²SCAN": -4.78, "PBEsol": -4.08}, "η_in_HSE06": 0.81}, {"nucleus": "¹⁷O", "count": 1, "place_Å": "4.79 -1.44 -0.37", "from_the_nearest_atom_with_the_most_spin_Å": 2.59, "neighbours": "2 Hf at 2.06 to 2.13 Å and 1 Zr at 2.19 Å", "spin_on_each_atom": {"HSE06": 0.078, "DD-PBE0": 0.089, "r²SCAN": 0.112, "PBEsol": 0.143}, "spin_in_its_sphere_in_HSE06": {"s": 0.002, "p": 0.071}, "isotropic_a_MHz": {"HSE06": -12.2, "DD-PBE0": -11.8, "r²SCAN": -18.0, "PBEsol": -9.25}, "core's_part_of_a_in_HSE06_MHz": 11.6, "axial_b_MHz": {"HSE06": -13.7, "DD-PBE0": -15.4, "r²SCAN": -18.7, "PBEsol": -22.3}, "principal_values_in_HSE06_MHz": [-39.6, 1.74, 1.37], "axis_of_b_in_HSE06": "0.90 -0.44 0.07", "quadrupole_coupling_eQVzz/h_MHz": {"HSE06": 0.83, "DD-PBE0": 0.8, "r²SCAN": 0.86, "PBEsol": 1.08}, "η_in_HSE06": 0.87}, {"nucleus": "¹⁷⁷Hf", "count": 1, "place_Å": "3.19 -2.61 0.39", "from_the_nearest_atom_with_the_most_spin_Å": 2.13, "neighbours": "7 O at 2.08 to 2.22 Å", "spin_on_each_atom": {"HSE06": -0.014, "DD-PBE0": -0.014, "r²SCAN": -0.015, "PBEsol": -0.012}, "spin_in_its_sphere_in_HSE06": {"s": -0.001, "p": -0.001, "d": -0.014}, "isotropic_a_MHz": {"HSE06": -23.2, "DD-PBE0": -22.5, "r²SCAN": -22.9, "PBEsol": -18.7}, "axial_b_MHz": {"HSE06": -0.77, "DD-PBE0": -0.71, "r²SCAN": -0.7, "PBEsol": -0.49}, "principal_values_in_HSE06_MHz": [-24.7, -22.8, -22.0], "axis_of_b_in_HSE06": "-0.58 0.73 -0.37"}, {"nucleus": "¹⁷O", "count": 1, "place_Å": "1.54 -3.38 -0.89", "from_the_nearest_atom_with_the_most_spin_Å": 2.75, "neighbours": "2 Zr at 2.13 to 2.33 Å and 2 Hf at 2.17 to 2.22 Å", "spin_on_each_atom": {"HSE06": 0.02, "DD-PBE0": 0.021, "r²SCAN": 0.022, "PBEsol": 0.019}, "spin_in_its_sphere_in_HSE06": {"s": 0.001, "p": 0.019}, "isotropic_a_MHz": {"HSE06": -4.88, "DD-PBE0": -4.4, "r²SCAN": -4.79, "PBEsol": -2.15}, "core's_part_of_a_in_HSE06_MHz": 3.05, "axial_b_MHz": {"HSE06": -3.96, "DD-PBE0": -4.02, "r²SCAN": -4.13, "PBEsol": -3.42}, "principal_values_in_HSE06_MHz": [-12.8, -0.97, -0.88], "axis_of_b_in_HSE06": "0.17 0.96 0.20", "quadrupole_coupling_eQVzz/h_MHz": {"HSE06": -1.5, "DD-PBE0": -1.49, "r²SCAN": -1.52, "PBEsol": -1.36}, "η_in_HSE06": 0.5}, {"nucleus": "⁹¹Zr", "count": 1, "place_Å": "2.78 0.26 -2.23", "from_the_nearest_atom_with_the_most_spin_Å": 2.28, "neighbours": "7 O at 2.04 to 2.29 Å", "spin_on_each_atom": {"HSE06": -0.009, "DD-PBE0": -0.009, "r²SCAN": -0.009, "PBEsol": -0.007}, "spin_in_its_sphere_in_HSE06": {"s": -0.002, "d": -0.006}, "isotropic_a_MHz": {"HSE06": 8.9, "DD-PBE0": 8.43, "r²SCAN": 8.07, "PBEsol": 7.22}, "axial_b_MHz": {"HSE06": -0.22, "DD-PBE0": -0.19, "r²SCAN": -0.18, "PBEsol": -0.01}, "principal_values_in_HSE06_MHz": [9.26, 8.97, 8.46], "axis_of_b_in_HSE06": "-0.37 0.68 0.64", "quadrupole_coupling_eQVzz/h_MHz": {"HSE06": -35.7, "DD-PBE0": -35.1, "r²SCAN": -32.8, "PBEsol": -30.4}, "η_in_HSE06": 0.26}], "agreement_between_methods": {"about": "Each is against HSE06. The overlap is 1 − Σ|s − s′|/Σ(|s| + |s′|) over all atoms, and is 1 where their spins are the same. The counts and the mean are over the shells above that have a principal value of 5 MHz or more in HSE06, and the mean is of the changes' sizes, in the principal value whose axis lies nearest to that of HSE06's largest. DD-PBE0 has nearly HSE06's share of exact exchange in this host, so their agreement is little test.", "DD-PBE0": {"overlap_of_the_atoms'_spins": 0.98, "shells_with_the_same_sign_of_a": "8 of 8", "same_strongest_shell": true, "mean_change_in_the_largest_principal_value_percent": 4}, "r²SCAN": {"overlap_of_the_atoms'_spins": 0.91, "shells_with_the_same_sign_of_a": "8 of 8", "same_strongest_shell": true, "mean_change_in_the_largest_principal_value_percent": 10}, "PBEsol": {"overlap_of_the_atoms'_spins": 0.76, "shells_with_the_same_sign_of_a": "8 of 8", "same_strongest_shell": true, "mean_change_in_the_largest_principal_value_percent": 21}}, "host_crystal": {"space_group": "Pc", "primitive_cell_Å": ["0.0000 5.0511 0.0000", "-0.0077 0.0000 5.0781", "5.2654 0.0000 -0.0080"], "supercell_matrix": [[-2, 1, -1], [1, -2, -1], [-1, -2, 1]], "nearest_image_Å": 12.5}, "run_times": ["a rough start in PBEsol or PBEsol+U, an HSE06 relaxation, and the couplings in HSE06 and then in the three other methods, in VASP (145 atoms): 13,326 s on 16 vCPUs (AMD EPYC)."]}